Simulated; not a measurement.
{"formula": "ZnGeAsP", "space_group": "Cc", "property": "point defect", "of": {"defect": "Eu on Zn's site"}, "method": {"name": "HSE06 supercell at one k-point, with the atoms held where r²SCAN left them after a search in PBEsol, and corrected for its size", "program": "VASP 6.6.1, with our DFT code for the band gap and the permittivities, and pydefect 0.10.1 for the correction", "known_error": "Levels of a 4f shell weren't checked against measurement, but in r²SCAN Eu's lay 1.1 and 2.9 eV nearer the valence band, in two crystals, than an empirical model of spectra puts them."}, "notes": ["Charges from +3 to −3 were calculated, in a supercell of 48 atoms whose images lie 10.3 Å apart. There, at one mean-value k-point, away from Γ, VASP relaxed 29 defect structures with PBEsol, and then, with r²SCAN, the best at each charge that the defect held. A relaxation stops, often at its first step in the second functional, once it is predicted to gain under 4 meV more in the first or 8 meV in the second, and that gain is counted. One that runs out of steps may have up to 50 meV left. The size correction (after Kumagai and Oba) uses a static permittivity of 13.3 to 13.7 by axis.", "VASP then ran HSE06 on five of the defect's structures and on the perfect cell, with the atoms held. Those are the states that were stable in r²SCAN or might become so, with any other spin that lay lowest in PBEsol but that neither of the two could hold, and the hybrid hasn't tested any other charge. The valence-band top is the perfect cell's highest level, moved by r²SCAN's step from its k-point to the true top, and the gap of 1.6 eV is HSE06's by our DFT code.", "Each charge's spin was set by Hund's rule.", "The remaining notes are on the crystal's structure and ground state.", "The gap in r²SCAN is typically 20 to 30% too narrow, by our tests."], "caution": "Some of these results are doubtful; see the notes after them.", "values": {"stable_charges": null, "transition_levels": null}, "structure": {"cell": {"a": 7.87, "b": 7.863, "c": 6.72, "beta": 125.5}, "sites": [["Zn", "4a", 0, 0.1345, 0], ["Ge", "4a", 0.0136, 0.3798, 0.5001], ["As", "4a", 0.1341, 0.1245, 0.7501], ["P", "4a", 0.1317, 0.3781, 0.2505]], "relaxed_in": "r²SCAN", "starting_structure": "a calculated one from the Open Quantum Materials Database"}, "ground_state": {"method": "r²SCAN", "program": "our DFT code", "energy_above_hull_meV_per_atom": 3, "magnetic_order": "none"}, "notes_on_the_results": {"notes": ["Its levels in HSE06 aren't settled, since not every run finished soundly.", "Counting from the valence-band top, the study from r²SCAN's energies, in the same gap, has (+1/0) at 0.35 eV.", "These further numbers aren't settled. By HSE06's own states, at +2, 0, −1 and −2, the charge is 0 throughout the gap."]}, "run_times": {"this_property": ["Our DFT code, r²SCAN single point (8 atoms, 60 k-points): 8 s on 4 vCPUs (AMD EPYC).", "Our DFT code, HSE06 single point with band energies (8 atoms, 100 k-points, bands at 3 k-points): 98 s on 16 vCPUs (AMD EPYC).", "Our DFT code, r²SCAN single point with band energies (8 atoms, 128 k-points, bands at 4 k-points): 13 s on 4 vCPUs (AMD EPYC).", "Our DFT code, r²SCAN DFPT Γ-point phonons, permittivity and Born charges with their ground state (8 atoms, 128 k-points, 432-point k-mesh for the density and further k-points of its own for the field's response): 1.7 min on 16 vCPUs (AMD EPYC).", "pydefect, finite-size charge corrections, 35 runs: 2 to 3 s each on 4 vCPUs, summing to 76 s.", "Its runs, timed or not, include those on the perfect crystal, and the semilocal search for the defect's structures."]}}